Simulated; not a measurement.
{"formula": "C16H14FeN6S4", "space_group": "P-1", "property": "band gap and magnetic moments under pressure", "method": {"name": "r²SCAN+rVV10, from cells of slightly less and more volume with the shape and atoms relaxed, at 0 K", "program": "dft", "known_error": "In our tests of r²SCAN on nine mostly stiff crystals without moments, the gap's dE/d ln V was on average 1.0 eV from the measured one and its dE/dP 7 meV per GPa, though a soft crystal's error per GPa can be many times that, and those tests say nothing of a magnet's slopes."}, "notes": ["Its molecules, chains or layers are only weakly bound to one another, so the modulus, and any slope per GPa, is rough.", "The remaining notes are on the crystal's structure and ground state.", "Without a U, the gap in r²SCAN+rVV10 of a compound with moments on an open d shell can be several times too narrow.", "r²SCAN+rVV10 can choose the wrong magnetic order, or give one to a crystal that really has none."], "caution": "Some of these results are doubtful; see the notes after them.", "values": {"gap_slope_with_pressure_meV_per_GPa": 58.4, "gap_slope_with_log_volume_eV": -0.99, "least_direct_gap_slope_with_log_volume_eV": -0.95, "log_moment_slope_with_log_volume": -0.05, "hydrostatic_bulk_modulus_GPa": 17.0}, "structure": {"cell": {"a": 5.664, "b": 9.022, "c": 10.509, "alpha": 105.32, "beta": 102.64, "gamma": 102.81}, "sites": [["Fe", "1a", 0, 0, 0], ["C", "2i", 0.0233, 0.4214, 0.7926], ["C", "2i", 0.039, 0.9062, 0.7002], ["C", "2i", 0.1047, 0.4932, 0.2724], ["C", "2i", 0.3438, 0.801, 0.2887], ["C", "2i", 0.3608, 0.5633, 0.3479], ["C", "2i", 0.4153, 0.81, 0.9802], ["C", "2i", 0.4797, 0.7197, 0.3545], ["C", "2i", 0.498, 0.5243, 0.5761], ["N", "2i", 0.0426, 0.0403, 0.2093], ["N", "2i", 0.0988, 0.7288, 0.2178], ["N", "2i", 0.2527, 0.8648, 0.0012], ["H", "2i", 0.0036, 0.7935, 0.1709], ["H", "2i", 0.0052, 0.3722, 0.2639], ["H", "2i", 0.2211, 0.468, 0.8531], ["H", "2i", 0.3009, 0.4938, 0.5776], ["H", "2i", 0.3222, 0.2208, 0.5875], ["H", "2i", 0.4217, 0.9227, 0.2907], ["H", "2i", 0.4176, 0.3459, 0.3741], ["S", "2i", 0.1503, 0.8308, 0.5779], ["S", "2i", 0.359, 0.2668, 0.0504]], "relaxed_in": "r²SCAN+rVV10", "starting_structure": "a measured one from the Crystallography Open Database"}, "ground_state": {"method": "r²SCAN+rVV10", "program": "dft", "energy_above_hull_meV_per_atom": 221, "band_gap_eV": 0.59, "magnetic_order": "ferromagnetic", "kind_of_order_is_decided_in_this_method": false}, "notes_on_the_results": {"notes": ["With 2% less and more volume (steps of 0.02 in ln V), and the shape and atoms relaxed, in the same magnetic order, the pressure changes by +0.36 and −0.32 GPa, which is a bulk modulus of 17.0 GPa. Each 1% of volume changes a by 0.16%, b by 0.18% and c by 0.59%, and the angles too.", "The r²SCAN+rVV10 gap changes by +18 meV when squeezed and by −21 meV when stretched, so dE/d ln V is −0.99 eV and dE/dP is 58.4 meV per GPa.", "The least direct gap changes by +18 meV when squeezed and by −20 meV when stretched, so its dE/d ln V is −0.95 eV and its dE/dP is 55.9 meV per GPa.", "The integral of the spin density's size, which is 0.10 μB per atom, changes by +0.11% when squeezed and by −0.10% when stretched, so d ln m/d ln V is −0.05. The net moment doesn't change.", "A slope of under 1 eV in the volume is within the method's error, so even its sign is unsure.", "The remaining notes are on the crystal's structure and ground state.", "The magnetic order is undecided, since the lowest states are too close to rank with confidence."]}, "run_times": {"this_property": ["r²SCAN+rVV10 relaxation in a fixed cell, 11 runs (41 atoms, 96 k-points, spin-polarised): from 47 s (1 step) to 3.1 min (9 steps) on 16 vCPUs (AMD EPYC), summing to 23 min.", "r²SCAN+rVV10 single point with band energies, 3 runs (41 atoms, 96 k-points, spin-polarised): from 57 s to 63 s (both of those: bands at 80 k-points) on 16 vCPUs (AMD EPYC), summing to 3.0 min.", "Together these used 6.9 vCPU-hours."]}}